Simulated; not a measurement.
{"formula": "TlInP2Se6", "space_group": "P-1", "property": "relaxed structure and ground state", "method": {"name": "B3LYP", "program": "dft", "in_general": "The crystal is relaxed with density functional theory in a plane-wave PAW code, using B3LYP, a hybrid functional that was fitted to molecules, with a fifth of exact exchange, with spin. DFT starts from a learned potential's guess (PET-MAD or PET-OMat) where that lies near the starting structure, and from the starting structure too where the guess goes far. A few collinear magnetic orders are tried wherever a moment survives, and the relaxation keeps the starting symmetry unless such an order lowers it. All this is at 0 K, for perfectly ordered crystals, without zero-point energy, spin–orbit coupling, a Hubbard U or long-range dispersion forces. Here r²SCAN relaxes each crystal first and searches its magnetic orders. B3LYP then relaxes it again on a coarser k-mesh, and its energy is corrected to the usual mesh by the change that r²SCAN shows between the two. In HSE06, where we tested it, that leaves an error of about 2 meV per atom in an insulator, and up to 20 in a metal. Where both functionals give a crystal no moments and a gap of over 0.15 eV, and r²SCAN shows that the coarser mesh displaces its structure, that is corrected in the same way.", "caveats": ["Spin–orbit coupling, which is left out, may narrow this gap. In our tests on 202 insulators with thallium, pooled over methods from PBE and r²SCAN to hybrids and G₀W₀, it took 0.15 eV off the gap in the median, and up to 1.0."]}, "structure": {"cell": {"a": 6.695, "b": 8.798, "c": 13.134, "alpha": 107.86, "beta": 98.71, "gamma": 98.73}, "sites": [["Tl", "2i", 0.1984, 0.2936, 0.0269], ["In", "2i", 0.2914, 0.0712, 0.5927], ["P", "2i", 0.129, 0.7031, 0.2857], ["P", "2i", 0.1656, 0.9446, 0.2516], ["Se", "2i", -0.0271, 0.2365, 0.5521], ["Se", "2i", 0.1411, 0.9888, 0.7559], ["Se", "2i", 0.102, 0.4834, 0.842], ["Se", "2i", 0.2622, 0.9164, 0.099], ["Se", "2i", 0.4353, 0.6372, 0.2981], ["Se", "2i", 0.4056, 0.1199, 0.3969]], "relaxed_in": "B3LYP", "starting_structure": "a measured one from the Crystallography Open Database", "before_relaxation": {"space_group": "P-1", "cell": {"a": 6.431, "b": 7.5, "c": 12.124, "alpha": 100.55, "beta": 93.74, "gamma": 113.45}, "sites": [["Tl", "2i", 0.1888, 0.3281, 0.0387], ["In", "2i", 0.2938, 0.0696, 0.5937], ["P", "2i", 0.066, 0.6531, 0.2967], ["P", "2i", 0.1999, 0.946, 0.2467], ["Se", "2i", 0.0563, 0.285, 0.5373], ["Se", "2i", 0.0946, 0.9807, 0.7765], ["Se", "2i", 0.2043, 0.5604, 0.8306], ["Se", "2i", 0.329, 0.9095, 0.0897], ["Se", "2i", 0.3573, 0.5744, 0.3171], ["Se", "2i", 0.4689, 0.1586, 0.39]]}}, "values": {"volume_Å3_per_atom": 35.58, "density_g_per_cm3": 3.99, "formation_energy_eV_per_atom": -0.348, "band_gap_eV": 2.62, "least_direct_gap_eV": 2.69, "magnetic_order": "none"}, "measured": ["The calculation began from the structure of COD 4000513 (McGuire et al., Chemistry of Materials, 2005, doi:10.1021/cm050412c)."], "notes_on_the_results": {"notes": ["Relaxed TlInP₂Se₆: space group P-1, 20 atoms in the primitive cell, 35.58 Å³ per atom, 3.99 g/cm³", "Neighbours: Tl has 6 Se at 3.24 to 3.82 Å. In has 6 Se at 2.74 to 2.92 Å [InSe₆ octahedron, angles 84 to 104°]. P1 and P2 have 3 Se at 2.15 to 2.27 Å and 1 P at 2.29 Å. Se1 and Se6 have 1 P at 2.26 to 2.27 Å and 2 In at 2.83 to 2.92 Å. Se2 and Se5 have 1 P at 2.21 to 2.22 Å, 1 In at 2.74 Å (P–Se–In 104 to 105°) and 1 Tl at 3.66 to 3.82 Å. Se3 has 1 P at 2.16 Å and 2 Tl at 3.32 and 3.38 Å. Se4 has 1 P at 2.15 Å and 2 Tl at 3.24 and 3.79 Å. The shortest Tl–P distance is 3.84 Å.", "The strongest bonds, judged by their lengths, form layers, and the shortest contact between those is Tl–Se at 3.79 Å.", "DFT ends in this structure both from the starting structure and from a learned potential's guess. Those two relaxations were in r²SCAN, from whose result B3LYP went on.", "Formation energy: −0.348 eV per atom, from hcp Tl (space group P6_3/mmc), tetragonal In (space group I4/mmm), black P (space group Cmce; measured enthalpies usually start from red P or else from white P, which lies higher) and trigonal Se (space group P3_121).", "Magnetism: no moments.", "r²SCAN had relaxed the crystal to 28.25 Å³ per atom.", "Band gap (B3LYP): 2.62 eV, indirect, from a point near k = (0.38, 0.29, 0) to the zone-boundary point k = (0, 0, 0.5). The least direct gap is 2.69 eV, at a point near k = (0.01, 0.01, −0.4). Spin–orbit coupling, which is left out, may narrow this gap. In our tests on 202 insulators with thallium, pooled over methods from PBE and r²SCAN to hybrids and G₀W₀, it took 0.15 eV off the gap in the median, and up to 1.0. On this structure r²SCAN's gap is 1.86 eV, from a point near k = (0.38, 0.29, 0) to Γ, and its least direct gap is 1.98 eV. Here k is in the reciprocal axes of the conventional cell."]}, "run_times": {"this_calculation": ["r²SCAN single point, 3 runs (20 atoms): from 12 s (18 k-points, spin-polarised) to 60 s (72 k-points) on 16 vCPUs, summing to 89 s.", "r²SCAN single point (20 atoms, 12 k-points): 11 s on 4 vCPUs (AMD EPYC).", "r²SCAN relaxation, 3 runs (20 atoms): from 23 s (18 k-points, 8 steps) to 44 s (84 k-points, 2 steps) on 16 vCPUs, summing to 91 s.", "B3LYP relaxation, 2 runs (20 atoms): 37 s (12 k-points, 2 steps) and 3.6 min (18 k-points, 14 steps) on 32 vCPUs (AMD EPYC).", "r²SCAN single point with band energies, 2 runs (20 atoms, 18 k-points): 19 s (bands at 89 k-points) and 19 s (bands at 37 k-points) on 16 vCPUs (AMD EPYC).", "B3LYP single point with band energies (20 atoms, 12 k-points, bands at 7 k-points): 69 s on 32 vCPUs (AMD EPYC).", "Together these used 3.8 vCPU-hours."]}}